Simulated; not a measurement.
{"formula": "TlPb2Br5", "space_group": "I4/mcm", "property": "orbital make-up of the electronic states", "method": {"name": "r²SCAN+rVV10, with Löwdin's projections of the states", "program": "our DFT code", "known_error": "In our tests on 61 crystals, our DFT code and VASP agreed within 0.05 eV on a centre and 1 point on a share nine times in ten, but another choice of orbitals often changes a share by 10 to 60% of itself, and typically moves a centre by 0.1 eV, or by 0.3 for an early metal's d and 0.7 for a metal's p."}, "notes": ["Our DFT code projects the states on free atoms' orbitals, made orthogonal by Löwdin's method, and our own script averages over energy, so counts and shares are approximate.", "A shell's centre is the mean energy of the middle 80% of its filled states, over all its element's atoms, and its marks are the means around their 10% and 90% points. Its count includes its share of the bonds, so a formally empty shell has one too.", "Energies are from the valence-band top, and states are counted down to −17 eV. A shell may have gaps between its marks, so its centre is a mean and needn't be a level. Weight in a distant band can pull a mark far out, and the centre too.", "The shares of the highest filled and the lowest empty state are means over any states that are degenerate with them. Those within 0.3 eV can differ, since a flatter band nearby can outweigh that state.", "The rest of the states lies in shells that aren't named, such as most elements' outer s, or in no orbital, as between the atoms.", "These states are calculated without spin–orbit coupling, which would split Br 4p, Pb 6p and Tl 6p.", "The remaining notes are on the crystal's structure and ground state.", "Without spin–orbit coupling, the gap in r²SCAN+rVV10 of a halide of Tl or Pb is typically about 10% too narrow.", "With spin–orbit coupling a gap in r²SCAN+rVV10 is usually too narrow, so it needn't be nearer the real one than the gap without."], "structure": {"cell": {"a": 8.361, "c": 14.043}, "sites": [["Tl", "4a", 0, 0, 0.25], ["Pb", "8h", 0.1623, 0.6623, 0], ["Br", "4c", 0, 0, 0], ["Br", "16l", 0.155, 0.655, 0.3593]], "relaxed_in": "r²SCAN+rVV10", "starting_structure": "a calculated one from the Open Quantum Materials Database"}, "values": {"filled_shells": {"Tl 6s": {"electrons_per_atom": 2.0, "centre_eV": -3.26, "lower_mark_eV": -4.4, "upper_mark_eV": -0.5}, "Tl 6p": {"electrons_per_atom": 0.8, "centre_eV": null, "lower_mark_eV": null, "upper_mark_eV": -1.0}, "Pb 6s": {"electrons_per_atom": 2.0, "centre_eV": -6.44, "lower_mark_eV": -7.5, "upper_mark_eV": -0.9}, "Pb 6p": {"electrons_per_atom": 1.4, "centre_eV": null, "lower_mark_eV": null, "upper_mark_eV": -1.2}, "Br 4p": {"electrons_per_atom": 5.4, "centre_eV": -1.48, "lower_mark_eV": -3.4, "upper_mark_eV": -0.5}}, "shares_within_0.3_eV_of_the_valence_band_top_percent": {"Br 4p": 82, "Pb 6s": 11, "Tl 6s": 3, "Pb 6p": 2, "the rest": 1}, "shares_within_0.3_eV_of_the_conduction_band_bottom_percent": {"Pb 6p": 73, "Br 4p": 9, "Tl 6p": 8, "the rest": 9}, "shares_of_the_highest_filled_state_percent": {"Br 4p": 78, "Tl 6s": 10, "Pb 6s": 10, "Pb 6p": 1, "the rest": 1}, "shares_of_the_lowest_empty_state_percent": {"Pb 6p": 94, "Br 4p": 3, "the rest": 3}}, "ground_state": {"method": "r²SCAN+rVV10", "program": "our DFT code", "energy_above_hull_meV_per_atom": 0, "magnetic_order": "none"}, "notes_on_the_results": {"notes": ["Part of Tl 6p lies far down, among the s bands, which pull its lower mark down to −14.0 eV, and can pull its centre too, which comes out at −4.27 eV, so neither is given as a value.", "Part of Pb 6p lies far down, among the s bands, which pull its lower mark down to −13.9 eV, and can pull its centre too, which comes out at −3.72 eV, so neither is given as a value."]}, "run_times": {"this_property": ["Our DFT code, r²SCAN+rVV10 single point with density of states (16 atoms, 4×4×4 k-mesh, 8×8×8 k-mesh for the density of states): 35 s on 16 vCPUs (Intel Xeon)."]}}